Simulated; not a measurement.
{"formula": "C6H6ClN3O2", "space_group": "Pc", "property": "orbital make-up of the electronic states", "method": {"name": "r²SCAN+rVV10, with Löwdin's projections of the states", "program": "our DFT code", "known_error": "In our tests on 61 crystals, our DFT code and VASP agreed within 0.05 eV on a centre and 1 point on a share nine times in ten, but another choice of orbitals often changes a share by 10 to 60% of itself, and typically moves a centre by 0.1 eV, or by 0.3 for an early metal's d and 0.7 for a metal's p."}, "notes": ["Our DFT code projects the states on free atoms' orbitals, made orthogonal by Löwdin's method, and our own script averages over energy, so counts and shares are approximate.", "A shell's centre is the mean energy of the middle 80% of its filled states, over all its element's atoms, and its marks are the means around their 10% and 90% points. Its count includes its share of the bonds, so a formally empty shell has one too.", "Energies are from the valence-band top, and states are counted down to −12 eV. A shell may have gaps between its marks, so its centre is a mean and needn't be a level. Weight in a distant band can pull a mark far out, and the centre too.", "The shares of the highest filled and the lowest empty state are means over any states that are degenerate with them. Those within 0.3 eV can differ, since a flatter band nearby can outweigh that state.", "The rest of the states lies in shells that aren't named, such as most elements' outer s, or in no orbital, as between the atoms.", "The remaining notes are on the crystal's structure and ground state.", "In a crystal of molecules, the gap in r²SCAN+rVV10 was typically 35 to 45% narrower than by G₀W₀ in our tests."], "caution": "Some of these results are doubtful; see the notes after them.", "structure": {"cell": {"a": 3.722, "b": 9.926, "c": 9.722, "beta": 96.65}, "sites": [["C", "2a", 0, 0.0138, 0], ["C", "2a", 0.1499, 0.4195, 0.0787], ["C", "2a", 0.2744, 0.1814, 0.1472], ["C", "2a", 0.3188, 0.3265, 0.1706], ["C", "2a", 0.3839, 0.4107, 0.7124], ["C", "2a", 0.531, 0.3788, 0.2903], ["H", "2a", -0.0185, 0.3872, -0.014], ["H", "2a", 0.2569, 0.0351, 0.4893], ["H", "2a", 0.6874, 0.2007, 0.3717], ["H", "2a", 0.828, 0.0128, 0.9017], ["H", "2a", 0.8706, 0.3441, 0.4674], ["H", "2a", 0.8711, 0.0358, 0.5816], ["O", "2a", 0.0544, 0.154, 0.0324], ["O", "2a", 0.419, 0.0939, 0.2233], ["N", "2a", 0.1762, 0.4472, 0.5979], ["N", "2a", 0.5603, 0.486, 0.808], ["N", "2a", 0.7064, 0.3012, 0.3868], ["Cl", "2a", 0.425, 0.2379, 0.737]], "relaxed_in": "r²SCAN+rVV10", "starting_structure": "a measured one from the Crystallography Open Database"}, "values": {"filled_shells": {"C 2p": {"electrons_per_atom": 2.4, "centre_eV": -5.59, "lower_mark_eV": -9.6, "upper_mark_eV": -1.8}, "H 1s": {"electrons_per_atom": 0.6, "centre_eV": -5.94, "lower_mark_eV": -10.1, "upper_mark_eV": -2.5}, "O 2p": {"electrons_per_atom": 4.4, "centre_eV": -3.8, "lower_mark_eV": -7.5, "upper_mark_eV": -1.1}, "N 2p": {"electrons_per_atom": 3.8, "centre_eV": -4.27, "lower_mark_eV": -10.0, "upper_mark_eV": -0.5}, "Cl 3p": {"electrons_per_atom": 5.0, "centre_eV": -2.82, "lower_mark_eV": -6.4, "upper_mark_eV": -1.3}}, "shares_within_0.3_eV_of_the_valence_band_top_percent": {"N 2p": 63, "C 2p": 27, "O 2p": 6, "Cl 3p": 2, "H 1s": 1, "the rest": 1}, "shares_within_0.3_eV_of_the_conduction_band_bottom_percent": {"C 2p": 68, "O 2p": 14, "N 2p": 11, "Cl 3p": 3, "the rest": 4}, "shares_of_the_highest_filled_state_percent": {"N 2p": 70, "C 2p": 22, "O 2p": 4, "Cl 3p": 1, "the rest": 2}, "shares_of_the_lowest_empty_state_percent": {"C 2p": 70, "O 2p": 14, "N 2p": 8, "Cl 3p": 3, "H 1s": 1, "the rest": 5}}, "ground_state": {"method": "r²SCAN+rVV10", "program": "our DFT code", "energy_above_hull_meV_per_atom": 247, "magnetic_order": "none"}, "notes_on_the_results": {"notes": ["What a shell has below the lowest energy that is counted, as in the 2s bands of N, O and F, is left out, so its count can be short. That limit may run through a band here, so the marks and centres of H 1s and N 2p may depend on it.", "The remaining notes are on the crystal's structure and ground state.", "Its volume ends 8% smaller than in the measured structure from which it began. The calculation leaves out thermal and zero-point expansion."]}, "run_times": {"this_property": ["Our DFT code, r²SCAN+rVV10 single point with density of states (36 atoms, 63 k-points, 540-point k-mesh for the density of states): 98 s on 16 vCPUs (AMD EPYC)."]}}